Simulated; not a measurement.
{"formula": "Cs3Ce2SnS6", "space_group": "C2/m", "property": "band gap", "method": {"name": "HSE06, without phonons or spin–orbit coupling", "program": "dft", "known_error": "We have no test on such magnets, and in our tests on 44 magnetic insulators of 3d metals HSE06 missed the measured gap by 0.7 eV on average."}, "notes": ["Whether the gap is direct is judged in the zone of the magnetic cell, which is twice as large as the crystal's primitive cell and folds its bands.", "HSE06 with spin–orbit coupling isn't set up here for magnets.", "Spin–orbit coupling, which is left out, splits a partly filled f shell, and may change this gap markedly.", "The remaining notes are on the crystal's structure and ground state.", "r²SCAN leaves the 4f electron of trivalent Ce at the Fermi level, which can make an insulator a metal. A partly filled 4f shell has several states in r²SCAN, and a calculation can end in one that is up to 0.1 eV per atom above the lowest.", "r²SCAN+rVV10 can give a metal moments that are too large, or that the real one lacks, and can choose the wrong order."], "caution": "Some of these results are doubtful; see the notes after them.", "structure": {"cell": {"a": 7.308, "b": 12.643, "c": 8.303, "beta": 106.94}, "sites": [["Cs", "2a", 0, 0, 0], ["Cs", "4g", 0, 0.3403, 0], ["Ce", "4h", 0, 0.1672, 0.5], ["Sn", "2d", 0, 0.5, 0.5], ["S", "4i", 0.2143, 0, 0.683], ["S", "8j", 0.2358, 0.3264, 0.6867]], "relaxed_in": "r²SCAN+rVV10", "starting_structure": "a calculated one from the Alexandria database"}, "values": {"band_gap_eV": 0.22, "gap_type": "indirect", "least_direct_gap_eV": 0.31, "band_gap_with_spin_orbit_eV": null, "sizes_of_the_largest_moments_within_atomic_spheres_μB": {"Ce": 0.99, "Sn": 0.18, "S": 0.1}}, "ground_state": {"method": "r²SCAN+rVV10", "program": "dft", "energy_above_hull_meV_per_atom": 41, "band_gap_eV": 0.0, "band_gap_with_spin_orbit_eV": 0.0, "magnetic_order": "antiferromagnetic", "kind_of_order_is_decided_in_this_method": false}, "notes_on_the_results": {"notes": ["HSE06's run for the gap ends with other moments than the ground state's: the net moment per formula unit goes from 0.00 to 1.00 μB.", "The remaining notes are on the crystal's structure and ground state.", "The magnetic order is undecided, since the states that were compared may fill their orbitals differently.", "The ground state's Fermi level lies less than 0.1 eV above a gap of about 0.3 eV, with 2 electrons between them for every 24 atoms, and less than 0.1 eV below a gap of about 0.6 eV, with 2 holes between them for every 24 atoms."]}, "run_times": {"this_property": ["HSE06 single point with band energies, 6 runs (24 atoms, 12 k-points, spin-polarised): from 38 min (bands at 9 k-points) to 2.2 h (bands at 15 k-points) on 32 vCPUs (Intel Xeon), summing to 8.1 h.", "PBEsol+U single point (24 atoms, 4 k-points, spin-polarised): 1.7 min on 16 vCPUs (Intel Xeon).", "PBEsol+U single point (24 atoms, 4 k-points, spin-polarised): 56 s on 4 vCPUs (Intel Xeon).", "PBEsol+U search for the lowest filling of the orbitals (24 atoms, 4 k-points, spin-polarised, light settings): 2.0 min on 4 vCPUs (Intel Xeon).", "Together these used 259 vCPU-hours."]}}